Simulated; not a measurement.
{"formula": "Pd6PtGa2", "space_group": "Fmmm", "property": "orbital make-up of the electronic states", "method": {"name": "r²SCAN, with Löwdin's projections of the states", "program": "our DFT code", "known_error": "In our tests on 61 crystals, our DFT code and VASP agreed within 0.05 eV on a centre and 1 point on a share nine times in ten, but another choice of orbitals often changes a share by 10 to 60% of itself, and typically moves a centre by 0.1 eV, or by 0.3 for an early metal's d and 0.7 for a metal's p."}, "notes": ["Our DFT code projects the states on free atoms' orbitals, made orthogonal by Löwdin's method, and our own script averages over energy, so counts and shares are approximate.", "A shell's centre is the mean energy of the middle 80% of its filled states, over all its element's atoms, and its marks are the means around their 10% and 90% points. Its count includes its share of the bonds, so a formally empty shell has one too.", "Energies are from the Fermi level, and states are counted down to −12 eV, or −17 for Ga 4s and Ga 4p. A shell may have gaps between its marks, so its centre is a mean and needn't be a level. Weight in a distant band can pull a mark far out, and the centre too.", "Densities of states are of both spins, and are converged to about 5%, except beside narrow peaks and in dips. Those at the Fermi level are averaged over about 0.1 eV, so beside a steep edge they take in its tail.", "The rest of the states lies in shells that aren't named, such as most elements' outer s, or in no orbital, as between the atoms. Most metals' empty p shells aren't projected on, so their neighbours' counts and shares take in part of that weight.", "These states are calculated without spin–orbit coupling, which would split Pt 5d."], "structure": {"cell": {"a": 4.076, "b": 10.538, "c": 12.404}, "sites": [["Pd", "8h", 0, 0.3313, 0], ["Pd", "16m", 0, 0.1533, 0.1742], ["Pt", "4a", 0, 0, 0], ["Ga", "8i", 0, 0, 0.3486]], "relaxed_in": "r²SCAN", "starting_structure": "a calculated one from the Alexandria database"}, "values": {"filled_shells": {"Pd 4d": {"electrons_per_atom": 9.3, "centre_eV": -2.78, "lower_mark_eV": -4.8, "upper_mark_eV": -0.9}, "Pt 5d": {"electrons_per_atom": 9.0, "centre_eV": -2.97, "lower_mark_eV": -5.2, "upper_mark_eV": -0.7}, "Ga 4s": {"electrons_per_atom": 1.1, "centre_eV": -7.27, "lower_mark_eV": -9.1, "upper_mark_eV": -1.9}, "Ga 4p": {"electrons_per_atom": 2.0, "centre_eV": -4.19, "lower_mark_eV": -6.8, "upper_mark_eV": -1.3}}, "states_at_the_fermi_level_per_eV_per_atom": 0.44, "mean_states_per_eV_per_atom_in_ranges_from_the_fermi_level": {"−1.5 to 0 eV": 1.31, "−0.3 to 0 eV": 0.54, "0 to 0.3 eV": 0.41, "0 to 1.5 eV": 0.33}, "shares_at_the_fermi_level_percent": {"Pd 4d": 55, "Pt 5d": 15, "Ga 4p": 10, "Ga 4s": 6, "the rest": 14}, "states_at_the_fermi_level_per_eV_per_atom_of_its_element": {"Pd 4d": 0.36, "Pt 5d": 0.59, "Ga 4s": 0.12, "Ga 4p": 0.19}}, "ground_state": {"method": "r²SCAN", "program": "our DFT code", "energy_above_hull_meV_per_atom": 38, "magnetic_order": "none"}, "notes_on_the_results": {"notes": ["Within 1.5 eV of the Fermi level the density of states, per eV and atom and averaged over about 0.1 eV, is highest (2.51) at −1.25 eV. It stays above half of that from −1.83 to −0.98 eV, which reaches beyond those 1.5 eV. Within 1.5 eV of the Fermi level it is lowest (0.27) at +1.20 eV."]}, "run_times": {"this_property": ["Our DFT code, r²SCAN single point with density of states (9 atoms, 10×10×10 k-mesh, 18×18×18 k-mesh for the density of states): 57 s on 16 vCPUs (AMD EPYC)."]}}